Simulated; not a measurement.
{"formula": "V2GaAl2", "space_group": "C2/c", "property": "magnetic moments under pressure", "method": {"name": "r²SCAN, from cells of slightly less and more volume with the shape and atoms relaxed, at 0 K", "program": "dft", "known_error": "In our tests of r²SCAN on three strongly magnetic metals, the net moment's fall with pressure was within 12% of the measured one in two of them, but three times too small in YFe₂, and in 29 crystals whose d ln m/d ln V was 1 or more, another meta-GGA found no magnetic order in half, and typically differed by a factor of two in the rest."}, "notes": ["r²SCAN can give V, Cr or Mn moments that are too large, or that the real metal lacks, and may then make it far too soft. In one test, on ten metals in which a third or more of the atoms were of those elements and had at least 1 μB, three bulk moduli were 24 to 43% below the measured ones, and the rest within 18%."], "caution": "The crystal's structure or ground state is in some doubt; see the notes after the results.", "structure": {"cell": {"a": 9.685, "b": 4.769, "c": 6.768, "beta": 109.84}, "sites": [["V", "8f", 0.0877, 0.157, 0.4402], ["Ga", "4e", 0, 0.6683, 0.25], ["Al", "8f", 0.2006, 0.347, 0.1542]], "relaxed_in": "r²SCAN", "starting_structure": "a calculated one from the Alexandria database"}, "values": {"log_moment_slope_with_log_volume": 3.8, "hydrostatic_bulk_modulus_GPa": 107}, "ground_state": {"method": "r²SCAN", "program": "dft", "energy_above_hull_meV_per_atom": 95, "magnetic_order": "antiferromagnetic"}, "notes_on_the_results": {"notes": ["With 2% less and more volume (steps of 0.02 in ln V), and the shape and atoms relaxed, in the same magnetic order, the pressure changes by +2.23 and −2.07 GPa, which is a bulk modulus of 107 GPa. Each 1% of volume changes a by 0.39%, b by 0.19% and c by 0.42%, and the angles too.", "The integral of the spin density's size, which is 0.74 μB per atom, changes by −7.95% when squeezed and by +7.23% when stretched, so d ln m/d ln V is 3.80.", "The remaining notes are on the crystal's structure and ground state.", "Only some starts reach its moments, and DFT often gives such a metal moments that the real one lacks, so this one's may not be real."]}, "run_times": {"this_property": ["r²SCAN relaxation in a fixed cell, 9 runs (20 atoms, 288 k-points, spin-polarised): from 38 s to 99 s (both of those: 2 steps) on 16 vCPUs, summing to 10 min."]}}